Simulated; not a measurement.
{"formula": "CaV2O6", "space_group": "P-31m", "property": "Bader charges", "method": {"name": "r²SCAN, with Bader's analysis of the density", "program": "our DFT code", "known_error": "In our tests on over 100 crystals, our DFT code's and VASP's mean charges of an element differed by 0.01 e in the median, and by about 0.3 e at most, in perchlorates, where our DFT code's match a calculation with all the electrons."}, "notes": ["A Bader charge is not an oxidation state: in a salt it's usually smaller, and in an alloy it also counts how the atoms share the space.", "Our own script averages the atoms' charges, and gives any maximum of the density on a bond between two like atoms of a non-metal or metalloid to those atoms.", "The remaining notes are on the crystal's structure and ground state.", "In our tests on thirteen oxides of pentavalent V, the gap in r²SCAN was from 13% narrower than the measured one to 30% wider, and more often wider."], "structure": {"cell": {"a": 4.924, "c": 5.025}, "sites": [["Ca", "1a", 0, 0, 0], ["V", "2d", "1/3", "2/3", 0.5], ["O", "6k", 0.3786, 0, 0.2923]], "relaxed_in": "r²SCAN", "starting_structure": "a calculated one from the Open Quantum Materials Database"}, "values": {"mean_charges_e": {"Ca": 1.68, "V": 2.38, "O": -1.07}, "mean_basin_volumes_Å3": {"Ca": 12.2, "V": 6.1, "O": 13.5}}, "ground_state": {"method": "r²SCAN", "program": "our DFT code", "energy_above_hull_meV_per_atom": 88, "magnetic_order": "none"}, "notes_on_the_results": {"notes": ["The remaining notes are on the crystal's structure and ground state.", "The crystal lies 88 meV per atom above another structure of this formula, one from the Materials Project in space group C2/m."]}, "run_times": {"this_property": ["Our DFT code, r²SCAN single point with Bader charges (9 atoms, 8×8×8 k-mesh): 10 s on 4 vCPUs (AMD EPYC)."]}}